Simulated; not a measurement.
{"formula": "Ge", "space_group": "P6_3/mmc", "property": "phonon-limited carrier mobility", "of": {"carriers": "holes"}, "method": {"name": "An attempt at the Boltzmann equation with all phonons and electron–phonon matrix elements in PBEsol at the structure given", "program": "ABINIT 10.8.3"}, "caution": "Some of these results are doubtful; see the notes after them.", "values": {"drift_mobility_300K_cm2_per_V_s": null}, "structure": {"cell": {"a": 4.004, "c": 13.144}, "sites": [["Ge", "4e", 0, 0, 0.0932], ["Ge", "4f", "1/3", "2/3", 0.1559]], "relaxed_in": "r²SCAN", "starting_structure": "a calculated one from the Materials Project"}, "ground_state": {"method": "r²SCAN", "program": "our DFT code", "energy_above_hull_meV_per_atom": 8, "magnetic_order": "none"}, "notes_on_the_results": {"notes": ["No value is given, since we calculate the scattering in PBEsol, in which this crystal's valence and conduction bands overlap or lie under 0.1 eV apart, or else meet once spin–orbit coupling is added.", "The remaining notes are on the crystal's structure and ground state.", "Another structure of this formula, a measured one (COD 9011999) in space group Fd-3m, lies 7 meV per atom below the crystal.", "In r²SCAN, a gap as narrow as this crystal's is often half the real one, or less."], "on_the_method": {"known_error": "It leaves out defects, dopants, polarons and two-phonon scattering, and our tests, in which ten mobilities came out 0.7 to 3.2 times those measured, had no run that failed a check, as this one did."}}, "run_times": {"this_property": ["ABINIT, PBEsol search for band valleys with its ground state (8 atoms): 3.5 min on 32 vCPUs (AMD EPYC)."]}}